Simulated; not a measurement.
{"formula": "Ca3Ag2Al", "space_group": "P4/mmm", "property": "Bader charges", "method": {"name": "r²SCAN, with Bader's analysis of the density", "program": "our DFT code", "known_error": "In our tests on over 100 crystals, our DFT code's and VASP's mean charges of an element differed by 0.01 e in the median, and by about 0.3 e at most, in perchlorates, where our DFT code's match a calculation with all the electrons."}, "notes": ["A Bader charge is not an oxidation state: in a salt it's usually smaller, and in an alloy it also counts how the atoms share the space.", "Our own script averages the atoms' charges, and gives any maximum of the density on a bond between two like atoms of a non-metal or metalloid to those atoms.", "Electrons between the atoms, as in an electride, count as an atom's unless the density has a maximum there."], "structure": {"cell": {"a": 3.609, "c": 11.641}, "sites": [["Ca", "1a", 0, 0, 0], ["Ca", "2g", 0, 0, 0.3273], ["Ag", "2h", 0.5, 0.5, 0.1654], ["Al", "1d", 0.5, 0.5, 0.5]], "relaxed_in": "r²SCAN", "starting_structure": "a calculated one from the Alexandria database"}, "values": {"mean_charges_e": {"Ca": 1.32, "Ag": -1.3, "Al": -1.35}, "mean_basin_volumes_Å3": {"Ca": 15.1, "Ag": 34.4, "Al": 37.4}}, "ground_state": {"method": "r²SCAN", "program": "our DFT code", "energy_above_hull_meV_per_atom": 54, "magnetic_order": "none"}, "run_times": {"this_property": ["Our DFT code, r²SCAN single point with Bader charges (6 atoms, 588 k-points): 13 s on 4 vCPUs (AMD EPYC)."]}}